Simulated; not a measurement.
{"formula": "Hf2N", "space_group": "P-3m1", "property": "Bader charges", "method": {"name": "r²SCAN, with Bader's analysis of the density", "program": "our DFT code", "known_error": "In our tests on over 100 crystals, our DFT code's and VASP's mean charges of an element differed by 0.01 e in the median, and by about 0.3 e at most, in perchlorates, where our DFT code's match a calculation with all the electrons."}, "notes": ["A Bader charge is not an oxidation state: in a salt it's usually smaller, and in an alloy it also counts how the atoms share the space.", "Our own script averages the atoms' charges, and gives any maximum of the density on a bond between two like atoms of a non-metal or metalloid to those atoms.", "Electrons between the atoms, as in an electride, count as an atom's unless the density has a maximum there.", "The values leave out spin–orbit coupling."], "caution": "Some of these results are doubtful; see the notes after them.", "structure": {"cell": {"a": 3.224, "c": 5.165}, "sites": [["Hf", "2d", "1/3", "2/3", 0.2477], ["N", "1a", 0, 0, 0]], "relaxed_in": "r²SCAN", "starting_structure": "a calculated one from the Alexandria database"}, "values": {"mean_charges_e": {"Hf": null, "N": -1.97}, "mean_basin_volumes_Å3": {"Hf": 16.6, "N": 12.0}, "electrons_outside_the_atoms_per_formula_unit": null}, "ground_state": {"method": "r²SCAN", "program": "our DFT code", "energy_above_hull_meV_per_atom": 0, "magnetic_order": "none"}, "notes_on_the_results": {"notes": ["The density has maxima away from the nuclei, whose 0.23 electrons per formula unit belong to no atom.", "Some are so faint that a small change of the density could remove them. Hf has +1.10 e with them and about +0.98 without, so its charge is not settled.", "The basins leave out 3% of the cell, where the density is under 0.001 electrons per bohr³ or belongs to no atom."]}, "run_times": {"this_property": ["Our DFT code, r²SCAN single point with Bader charges (3 atoms, 5,616 k-points): 30 s on 4 vCPUs (AMD EPYC)."]}}